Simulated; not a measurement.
{"material": "amorphous Ga₀.₉Ti₀.₁O₁.₅₅ on 4H-SiC", "family": "amorphous insulators on GaN and silicon carbide", "design": {"channel": "4H-SiC", "host": "Ga", "guest": "Ti", "share": 0.1, "nitrogen": 0}, "what": "one cell of amorphous Ga₀.₉Ti₀.₁O₁.₅₅", "formula": "Ga42Ti5O73", "method": "Quenched from the melt with the learned potential PET-MAD, which also gave the vibrations, and relaxed with its cell in r²SCAN (our DFT code). The gap with vibrations is from one snapshot, so its difference from the gap at rest is noisy. A gap is at Γ. It passes over one filled level for every 20 anions, and up to as many empty ones that are spread over fewer than ten atoms. The optical permittivity is from r²SCAN in VASP.", "check_against_measurements": {"summary": "Barriers for holes were compared with 18 photoemission values from three groups, mostly of simple oxides on GaN. A change of insulator within one group's values was 0.63 eV off, against 1.03 eV for predicting no change, but among the metal oxides alone it was hardly better than predicting no change. Barriers for electrons failed the same check (1.6 eV off, no better than no change), and oxynitrides, the interface's own dipole and the other properties are unchecked.", "properties": {"barrier for holes": {"bar": "missed, with an error in a change of 0.63 eV, where 0.5 was allowed and predicting no change gives 1.03", "least_change_taken_as_resolved": "0.65 eV"}}, "failed": {"barrier for electrons": "an error in a change of 1.63 eV, against a bar of 0.50 and 1.60 for predicting no change"}}, "known_limit": "Against 12 measured cases on GaN and SiC, ten of this method's conduction edges were within about 0.8 eV, as often high as low. MgO's was about 3 eV too low, and that of an oxide of Al and Ti 1.5 eV too high. So a change in the barrier for electrons between insulators was no better than predicting none.", "caveats": ["By our own rule, a cell is partly crystallised if its cations' strongest Bragg peak is over half a perfect crystal's. Glassy ones have 0.15 to 0.4 of it, and some lie between.", "The hybrid's gaps of these glasses can miss those of real films by about 2 eV either way. Silica's is 9.9 eV against a measured 8.9 (Afanas'ev and Stesmans, 2000), and MgO's barriers on GaN are 2.3 eV for holes and 0.1 for electrons, against a measured 1.2 and 2.8 (Supardan and colleagues, 2019)."], "quench_ps": 14.4, "partly_crystallised": false, "density_g_cm3": 4.662, "optical_permittivity_zz": 3.435, "gap_ev": {"r2scan": 2.992, "hse06": 4.122, "dielectric_dependent_pbe0": 5.27, "dielectric_dependent_pbe0_with_vibrations": 4.854}, "cations": {"Ga": {"anions_around": 4.571, "median_bond_angstrom": 1.892}, "Ti": {"anions_around": 5.4, "median_bond_angstrom": 1.947}}, "largest_force_left_ev_angstrom": 0.052, "structure_from_learned_potential": {"lattice_angstrom": [[11.565, 0.0, 0.0], [0.0, 11.565, 0.0], [0.0, 0.0, 11.565]], "sites_fractional": [["O", 0.7935, 0.7819, 0.1327], ["O", 0.6072, 0.8977, 0.7244], ["O", 0.7847, 0.8599, 0.5309], ["O", 0.7639, 0.1425, 0.5704], ["O", 0.307, 0.5287, 0.585], ["Ga", 0.2832, 0.6566, 0.8191], ["Ga", 0.6145, 0.3866, 0.9043], ["O", 0.1501, 0.231, 0.4221], ["O", 0.9354, 0.6391, 0.3816], ["O", 0.6747, 0.6615, 0.7014], ["O", 0.1622, 0.3411, 0.635], ["O", 0.8003, 0.0651, 0.8193], ["Ga", 0.9275, 0.9117, 0.5521], ["O", 0.8122, 0.1645, 0.3291], ["Ga", 0.1713, 0.4974, 0.6748], ["O", 0.0343, 0.4091, 0.0264], ["Ga", 0.74, 0.2158, 0.7165], ["O", 0.1981, 0.1187, 0.6251], ["O", 0.7845, 0.3705, 0.6691], ["Ga", 0.4855, 0.174, 0.8043], ["Ga", 0.877, 0.4249, 0.0697], ["Ti", 0.2493, 0.2407, 0.718], ["Ga", 0.531, 0.1613, 0.2888], ["Ga", 0.9328, 0.9411, 0.8403], ["Ga", 0.1841, 0.6857, 0.0947], ["O", 0.541, 0.7821, 0.5252], ["O", 0.9469, 0.3987, 0.3608], ["O", 0.9664, 0.2695, 0.5549], ["Ga", 0.2757, 0.2847, 0.3327], ["O", 0.6829, 0.4639, 0.3082], ["Ti", 0.6719, 0.9502, 0.8489], ["O", 0.2224, 0.9894, 0.3595], ["O", 0.2952, 0.4621, 0.0502], ["Ga", 0.5939, 0.0358, 0.0541], ["O", 0.1891, 0.3013, 0.2071], ["Ga", 0.0666, 0.3375, 0.8907], ["Ti", 0.1068, 0.8239, 0.6894], ["O", 0.5838, 0.1819, 0.6767], ["O", 0.3643, 0.1542, 0.2936], ["O", 0.0123, 0.7678, 0.5599], ["Ga", 0.8317, 0.1771, 0.9391], ["Ga", 0.0848, 0.9328, 0.0605], ["Ga", 0.9235, 0.6299, 0.5588], ["Ga", 0.1352, 0.0779, 0.4806], ["O", 0.9045, 0.637, 0.7273], ["Ga", 0.3476, 0.4028, 0.9111], ["O", 0.4865, 0.4364, 0.1991], ["O", 0.4737, 0.3002, 0.9068], ["O", 0.8727, 0.5413, 0.1778], ["O", 0.6074, 0.885, 0.9926], ["Ga", 0.032, 0.6352, 0.8429], ["O", 0.2168, 0.2887, 0.8735], ["Ga", 0.6849, 0.4982, 0.6256], ["Ga", 0.1601, 0.425, 0.1265], ["Ga", 0.554, 0.6138, 0.8245], ["O", 0.2648, 0.853, 0.7396], ["O", 0.4289, 0.6008, 0.3571], ["O", 0.4297, 0.7023, 0.7691], ["O", 0.7087, 0.4329, 0.0331], ["O", 0.9792, 0.0365, 0.4623], ["Ga", 0.4309, 0.5511, 0.0973], ["Ga", 0.5238, 0.4503, 0.3692], ["O", 0.9456, 0.2584, 0.8266], ["Ga", 0.9432, 0.3751, 0.6845], ["O", 0.3069, 0.7418, 0.5203], ["O", 0.4928, 0.0389, 0.1734], ["O", 0.5686, 0.0727, 0.8986], ["O", 0.0409, 0.8088, 0.8374], ["O", 0.3365, 0.6862, 0.1335], ["O", 0.0542, 0.785, 0.1114], ["Ga", 0.9088, 0.6852, 0.1032], ["O", 0.3887, 0.2976, 0.6781], ["O", 0.5715, 0.0464, 0.4117], ["O", 0.1617, 0.9244, 0.5566], ["Ga", 0.4385, 0.7231, 0.2561], ["Ga", 0.7969, 0.6846, 0.8336], ["O", 0.3742, 0.3798, 0.4141], ["O", 0.4079, 0.9492, 0.5807], ["Ga", 0.2926, 0.9995, 0.6775], ["O", 0.2266, 0.9729, 0.121], ["O", 0.5513, 0.6738, 0.1546], ["O", 0.0443, 0.4656, 0.7931], ["O", 0.4813, 0.5235, 0.9475], ["O", 0.1647, 0.4954, 0.4017], ["Ga", 0.83, 0.5163, 0.3504], ["Ga", 0.2174, 0.8418, 0.4333], ["O", 0.5677, 0.2672, 0.4065], ["Ga", 0.6586, 0.7497, 0.0637], ["Ga", 0.7837, 0.1749, 0.1816], ["Ga", 0.2922, 0.5974, 0.4413], ["Ga", 0.6131, 0.1634, 0.5173], ["O", 0.9108, 0.6242, 0.9527], ["O", 0.712, 0.2635, 0.8687], ["O", 0.9917, 0.9563, 0.6931], ["Ga", 0.6734, 0.7961, 0.6142], ["Ga", 0.6368, 0.3961, 0.1702], ["O", 0.5528, 0.4685, 0.5332], ["O", 0.9948, 0.0159, 0.9691], ["Ga", 0.8813, 0.1661, 0.4658], ["O", 0.1514, 0.6581, 0.7159], ["O", 0.1911, 0.7187, 0.3385], ["O", 0.6681, 0.6632, 0.9269], ["O", 0.8706, 0.2618, 0.0767], ["O", 0.1089, 0.5698, 0.1741], ["Ga", 0.4961, 0.916, 0.4501], ["Ti", 0.3285, 0.0059, 0.2354], ["O", 0.6289, 0.2345, 0.1772], ["O", 0.7515, 0.0737, 0.0612], ["O", 0.3448, 0.1043, 0.7858], ["Ga", 0.4076, 0.7903, 0.6335], ["O", 0.7846, 0.5585, 0.5122], ["O", 0.0164, 0.4922, 0.5773], ["Ga", 0.0763, 0.6071, 0.3259], ["Ga", 0.4098, 0.4093, 0.5724], ["Ti", 0.0592, 0.3697, 0.4598], ["O", 0.5999, 0.4701, 0.7679], ["O", 0.2901, 0.4977, 0.7988], ["O", 0.1783, 0.6587, 0.9389], ["O", 0.4105, 0.8698, 0.3157], ["O", 0.8026, 0.8457, 0.8519]]}, "structure_after_r2scan": {"lattice_angstrom": [[11.333, -0.355, -0.225], [-0.355, 11.829, -0.19], [-0.225, -0.19, 11.539]], "sites_fractional": [["O", 0.8023, 0.7813, 0.1301], ["O", 0.5944, 0.8678, 0.7261], ["O", 0.8222, 0.8096, 0.5549], ["O", 0.7718, 0.1374, 0.593], ["O", 0.3195, 0.5404, 0.5763], ["Ga", 0.2874, 0.6466, 0.8308], ["Ga", 0.6015, 0.3897, 0.9041], ["O", 0.1331, 0.2274, 0.3937], ["O", 0.9331, 0.6455, 0.3808], ["O", 0.6796, 0.6523, 0.6983], ["O", 0.1715, 0.3516, 0.597], ["O", 0.7795, 0.0523, 0.8449], ["Ga", 0.9504, 0.9145, 0.5718], ["O", 0.8282, 0.1459, 0.3353], ["Ga", 0.1779, 0.5056, 0.6536], ["O", 0.0203, 0.4049, 0.0031], ["Ga", 0.7543, 0.2288, 0.7328], ["O", 0.2551, 0.1452, 0.566], ["O", 0.7753, 0.3778, 0.6794], ["Ga", 0.4922, 0.1692, 0.8203], ["Ga", 0.8719, 0.4256, 0.0692], ["Ti", 0.2573, 0.2522, 0.6875], ["Ga", 0.5265, 0.1564, 0.3121], ["Ga", 0.917, 0.9645, 0.8553], ["Ga", 0.1745, 0.6686, 0.0955], ["O", 0.5493, 0.7811, 0.5165], ["O", 0.9584, 0.422, 0.3429], ["O", 0.9514, 0.301, 0.536], ["Ga", 0.2742, 0.2768, 0.3129], ["O", 0.678, 0.4725, 0.3101], ["Ti", 0.6578, 0.9345, 0.8582], ["O", 0.205, 0.9647, 0.3657], ["O", 0.286, 0.4535, 0.0362], ["Ga", 0.5759, 0.0237, 0.0618], ["O", 0.1901, 0.2891, 0.1815], ["Ga", 0.0368, 0.3322, 0.8592], ["Ti", 0.1403, 0.8394, 0.7281], ["O", 0.5877, 0.1731, 0.6938], ["O", 0.3529, 0.1422, 0.3046], ["O", 0.0463, 0.7873, 0.5534], ["Ga", 0.8026, 0.1783, 0.9597], ["Ga", 0.0963, 0.9054, 0.0301], ["Ga", 0.9302, 0.664, 0.5508], ["Ga", 0.1435, 0.0793, 0.4602], ["O", 0.9227, 0.6647, 0.7236], ["Ga", 0.3304, 0.394, 0.8966], ["O", 0.4799, 0.4444, 0.192], ["O", 0.4587, 0.2992, 0.9099], ["O", 0.8733, 0.5463, 0.1711], ["O", 0.6034, 0.8769, 0.0017], ["Ga", 0.0334, 0.6116, 0.835], ["O", 0.1907, 0.2905, 0.8377], ["Ga", 0.6774, 0.4948, 0.6288], ["Ga", 0.1512, 0.4115, 0.1112], ["Ga", 0.5506, 0.6089, 0.8229], ["O", 0.3016, 0.8786, 0.7487], ["O", 0.4268, 0.6137, 0.3527], ["O", 0.4306, 0.7004, 0.7783], ["O", 0.6985, 0.4327, 0.037], ["O", 0.9836, 0.0453, 0.4918], ["Ga", 0.4241, 0.5489, 0.0885], ["Ga", 0.5141, 0.4808, 0.3573], ["O", 0.907, 0.233, 0.8367], ["Ga", 0.917, 0.4317, 0.6232], ["O", 0.3156, 0.7629, 0.5332], ["O", 0.4831, 0.0381, 0.1825], ["O", 0.5453, 0.0488, 0.9039], ["O", 0.1144, 0.8429, 0.88], ["O", 0.3329, 0.6784, 0.125], ["O", 0.0586, 0.7701, 0.1109], ["Ga", 0.9097, 0.6839, 0.0987], ["O", 0.3964, 0.3253, 0.6761], ["O", 0.5845, 0.0341, 0.4126], ["O", 0.1741, 0.9472, 0.5868], ["Ga", 0.4382, 0.7261, 0.2465], ["Ga", 0.8027, 0.6895, 0.8299], ["O", 0.3827, 0.3752, 0.3955], ["O", 0.4387, 0.9635, 0.5845], ["Ga", 0.312, 0.0188, 0.655], ["O", 0.2342, 0.9521, 0.1182], ["O", 0.5518, 0.6732, 0.153], ["O", 0.0208, 0.4585, 0.7663], ["O", 0.4727, 0.5224, 0.94], ["O", 0.1807, 0.4806, 0.3909], ["Ga", 0.8314, 0.517, 0.3513], ["Ga", 0.1863, 0.8313, 0.4634], ["O", 0.5657, 0.2481, 0.4415], ["Ga", 0.6609, 0.7455, 0.0635], ["Ga", 0.7736, 0.1838, 0.2011], ["Ga", 0.2966, 0.6216, 0.4454], ["Ga", 0.61, 0.1419, 0.5394], ["O", 0.9112, 0.6265, 0.9417], ["O", 0.686, 0.2582, 0.8803], ["O", 0.9981, 0.9442, 0.7239], ["Ga", 0.6783, 0.7836, 0.6134], ["Ga", 0.6273, 0.3939, 0.172], ["O", 0.5524, 0.4859, 0.5213], ["O", 0.9884, 0.0047, 0.993], ["Ga", 0.8792, 0.1641, 0.481], ["O", 0.1613, 0.673, 0.7247], ["O", 0.1812, 0.7023, 0.3606], ["O", 0.6713, 0.6637, 0.9243], ["O", 0.8546, 0.2714, 0.0949], ["O", 0.1126, 0.5499, 0.1761], ["Ga", 0.4976, 0.9074, 0.4482], ["Ti", 0.3219, 0.9904, 0.2424], ["O", 0.6213, 0.2421, 0.205], ["O", 0.7307, 0.0838, 0.0767], ["O", 0.3379, 0.1261, 0.772], ["Ga", 0.4245, 0.8127, 0.6568], ["O", 0.811, 0.5337, 0.5313], ["O", 0.0398, 0.5252, 0.5582], ["Ga", 0.0679, 0.5776, 0.328], ["Ga", 0.4078, 0.4145, 0.5531], ["Ti", 0.0762, 0.3666, 0.4432], ["O", 0.5929, 0.4682, 0.768], ["O", 0.2776, 0.4954, 0.7894], ["O", 0.1701, 0.6337, 0.9391], ["O", 0.4084, 0.8645, 0.3102], ["O", 0.7984, 0.8455, 0.8514]]}, "run_times": ["r²SCAN and HSE06 on the channel's crystal in our DFT code (8 atoms): 8 s on 16 vCPUs (Intel Xeon).", "melt, quench and vibrations of the glass with PET-MAD, 6 runs (120 atoms): 1,070 to 3,274 s each on 4 vCPUs (AMD EPYC, Intel Xeon).", "r²SCAN relaxation of the glass in our DFT code, 6 runs (120 atoms): 166 to 704 s each on 16 vCPUs (AMD EPYC, Intel Xeon).", "levels of the glass in our DFT code, once with HSE06 and twice with dielectric-dependent PBE0, 6 runs (120 atoms): 421 to 1,448 s each on 16 vCPUs (AMD EPYC, Intel Xeon).", "melt and quench of the insulator on the channel with PET-MAD, 10 runs (292 atoms): 867 to 2,093 s each on 16 vCPUs (AMD EPYC, Intel Xeon).", "r²SCAN relaxation of the stack in our DFT code, 10 runs (388 atoms): 233 to 790 s each on 16 vCPUs (Intel Xeon)."]}